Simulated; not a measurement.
{"property": "adsorption energy", "adsorbate": "SiH2(NHtBu)2", "adsorbate_name": "bis(tert-butylamino)silane", "adsorbate_formula": "C8H22N2Si", "surface": "bare hexagonal La₂O₃(0001)", "series": ["Adsorption of the disubstituted silanes, SiH2X2, on bare hexagonal La₂O₃(0001), changing the group X", "Adsorption of SiH2(NHtBu)2 on bare oxides, changing the oxide"], "definition": "The energy of the slab with one adsorbate, less those of the relaxed clean slab and the free adsorbate, so that a negative one means binding. It has no zero-point, thermal or spin–orbit term.", "method": "Plane-wave PAW DFT, with a dipole correction and Gaussian smearing of 0.01 eV, extrapolated to none. r²SCAN+rVV10 relaxed the slabs at a cutoff of 570 eV with the Γ point. rev-vdW-DF2, RPBE-D3, HSE06-D3 and ωB97M-V are self-consistent single points on those structures, at 510 eV (570 for ωB97M-V). D3 is the dftd3 library's, with zero damping for RPBE and Becke–Johnson damping for HSE06. The free adsorbate is in a box, at Γ, relaxed from a conformer that the learned potential OrbMol chose. The DFT code's cutoffs are the middle of a smooth edge, and its single points have its search for lower electronic states. The slab's runs have no spin, and that with the adsorbate was tested for a magnetic state.", "slab": "The slab was cut from the bulk crystal, with 2 layers of five planes, of which the lowest is held. Its back is bare and relaxed. Its cell has 54 O and 36 La, and one adsorbate on one side, which is 0.83 per nm².", "search": "The learned potential PET-MAD with D3 and another learned potential proposed poses from 240 starts and 48 further moves. DFT took a few steps in 10 trials, and went on to relax 4. The search was for the whole molecule, and didn't look for its reactions, whose products may lie much lower. Starts were put in contact, so a barrier may lie between the gas and a structure here.", "known_errors": "Against 25 measured energies of small molecules on bare MgO, TiO₂ and ZnO, r²SCAN+rVV10 passed our check. It missed them by 0.12 eV on average (20% of their mean), always binding too strongly, and changes between like cases by 0.08 eV (23%). The other methods' errors in the energies were 9% in rev-vdW-DF2, 17% in RPBE-D3, 24% in HSE06-D3 and 19% in ωB97M-V. None of those adsorbates had Si, so this case counts as unchecked. In 76 adsorptions of molecules on silicon and, less often, its oxide and nitride, mostly weak ones, the mean differences from our values corrected to CCSD(T) were 8% (0.05 eV) for r²SCAN+rVV10, 10% for rev-vdW-DF2, 12% for ωB97M-V, 15% for RPBE-D3 and 17% for HSE06-D3. In 70 random cases, two searches that were at least as thorough as this one differed by over 0.05 eV in five (by up to 1.2 eV, or about 50%), and in a sixth only one of them found a minimum with the molecule whole. So a lower structure is missed in a few per cent or more. In 25 cases, 1.3 to 2 times the area moved the energy by 0.02 eV on average (1%), and 0.19 at most. In 27 cases on nine crystalline faces, a slab half as thick again moved it by 0.01 eV on average (1%) and 0.08 at most, but on rutile TiO₂(110) the thickness moved it by up to 0.3 eV (12%).", "adsorption_energy_eV": {"r²SCAN+rVV10": -1.75, "rev-vdW-DF2": -1.39, "RPBE-D3": -1.4, "HSE06-D3": -2.29, "ωB97M-V": -1.84}, "agreement": "The 5 functionals agree on the sign. They span 0.90 eV, or 51% of r²SCAN+rVV10's value.", "log10_of_the_desorption_rate_per_s": {"about": "Only an estimate, which takes the binding energy for the barrier. Its prefactor of 1e16 per second is assumed, and could be off by two or three powers of ten. Each 0.1 eV of error in the energy is about another, and r²SCAN+rVV10 mostly binds too strongly, so the true rate is probably higher, and may lie outside the range. A reaction may come first.", "150 °C": {"r²SCAN+rVV10": -5, "range_over_the_functionals": [-11, -1]}, "300 °C": {"r²SCAN+rVV10": 1, "range_over_the_functionals": [-4, 4]}}, "in_r²SCAN+rVV10": {"geometry": {"about": "A bond here is a distance within 0.4 Å of the sum of two covalent radii, or 0.3 Å with H.", "binding": "Its Si is bonded to 1 O of the surface; 2 of its N are each bonded to 1 La of the surface; 1 of its H is bonded to 2 La of the surface.", "bonds_to_the_surface": {"adsorbate Si (which had bonds to 2 H and 2 N) to surface O (which had bonds to 3 La)": {"ang": [1.68], "bond_index_ICOBI": [0.68]}, "adsorbate N (which had bonds to 1 C, 1 H and 1 Si) to surface La (which had bonds to 6 O)": {"ang": [2.73, 2.86], "bond_index_ICOBI": [0.33, 0.23]}, "adsorbate H (which had bonds to 1 Si) to surface La (which had bonds to 6 O)": {"ang": [2.58, 2.63], "bond_index_ICOBI": [0.14, 0.12]}}, "height_of_its_lowest_Si_over_the_outermost_O_ang": 1.86, "its_most_changed_bonds_free_and_adsorbed_ang": {"Si–H": [[1.489, 1.713], [1.484, 1.52]], "Si–N": [[1.72, 1.804], [1.712, 1.763]], "C–N": [[1.468, 1.484], [1.469, 1.484]]}, "largest_move_in_the_slab_but_for_H_ang": {"O": 0.54}, "shortest_distance_to_its_periodic_images_ang": 3.16}, "parts_of_the_energy_eV": {"straining_the_slab": 0.93, "straining_the_adsorbate": 2.76, "between_its_periodic_images_without_the_slab": -0.03, "joining_the_two_in_those_shapes": -5.41}, "rVV10's_term_within_the_whole_eV": -0.76, "bader_charges_e": {"net_on_the_adsorbate's_atoms": 0.1, "at_its_closest_bonds_before_and_after": {"adsorbate Si (which had bonds to 2 H and 2 N)": [3.03, 3.11], "surface O (which had bonds to 3 La)": [-1.38, -1.57], "adsorbate N (which had bonds to 1 C, 1 H and 1 Si)": [-1.55, -1.47], "adsorbate H (which had bonds to 1 Si)": [-0.72, -0.69]}}, "dipole_of_the_free_adsorbate_debye": 1.26, "shift_of_the_vacuum_level_on_adsorption_eV": -0.15, "other_relaxed_structures": [{"binding": "Its Si is bonded to 1 O of the surface; 1 of its N is bonded to 1 La of the surface; 2 of its H are each bonded to 1 La of the surface.", "closest_bonds": ["adsorbate Si (which had bonds to 2 H and 2 N) to surface O (which had bonds to 3 La), 1.70 Å", "adsorbate N (which had bonds to 1 C, 1 H and 1 Si) to surface La (which had bonds to 6 O), 2.94 Å"], "energy_from_the_same_zero_eV": -1.66}, {"binding": "2 of its N are each bonded to 1 La of the surface; its Si is bonded to 1 O of the surface. Within the slab 1 La–O bond formed.", "closest_bonds": ["adsorbate N (which had bonds to 1 C, 1 H and 1 Si) to surface La (which had bonds to 6 O), 2.68 Å", "adsorbate N (which had bonds to 1 C, 1 H and 1 Si) to surface La (which had bonds to 6 O), 2.69 Å"], "energy_from_the_same_zero_eV": -1.49}], "structure": {"about": "In Å, from the slab's nearest atom, with z along the outward normal.", "cell_ang": [[11.786, 0.0, 0.0], [-5.893, 10.207, 0.0], [0.0, 0.0, 34.0]], "adsorbate": ["Si -0.01 -0.85 1.45", "H 0.05 0.34 2.40", "H -0.05 -2.24 0.46", "C 3.76 -1.98 2.80", "C 2.53 -1.09 2.92", "C 2.95 0.37 2.69", "C 1.92 -1.23 4.32", "N 1.56 -1.52 1.89", "H 4.52 -1.71 3.53", "H 3.50 -3.03 2.96", "H 4.20 -1.89 1.80", "H 2.09 1.04 2.73", "H 3.66 0.68 3.45", "H 3.42 0.45 1.71", "H 2.65 -0.96 5.09", "H 1.60 -2.26 4.50", "H 1.06 -0.58 4.43", "H 1.66 -2.52 1.70", "C -3.73 -2.52 2.39", "C -2.24 -2.32 2.67", "C -1.50 -3.64 2.44", "C -2.05 -1.89 4.13", "N -1.73 -1.26 1.76", "H -4.27 -1.58 2.52", "H -3.90 -2.85 1.36", "H -4.16 -3.27 3.06", "H -1.65 -3.98 1.41", "H -0.43 -3.54 2.64", "H -1.90 -4.40 3.11", "H -2.56 -0.94 4.32", "H -0.99 -1.75 4.35", "H -2.45 -2.64 4.82", "H -2.20 -0.40 2.04"], "nearest_atoms_of_the_slab": ["O 0.00 0.00 0.00", "O 2.09 -3.67 -0.33", "O 3.96 -0.18 -0.54", "O -2.00 -3.66 -0.94", "La -2.00 -1.33 -0.96", "La 2.01 -1.40 -0.94", "O -5.87 -3.59 -0.39", "La 0.11 -4.69 -0.96", "O 0.21 -2.31 -2.46", "O -3.94 -0.16 -0.39", "La -4.00 -4.78 -1.08", "La 3.95 2.13 -0.98", "La 5.93 -1.33 -1.02", "O 1.97 3.23 -0.34", "O 0.01 -6.95 -0.32", "La 0.02 2.15 -1.03"]}}, "orbital_levels_from_the_vacuum_eV": {"about": "A thin slab's edges differ from a thick crystal's, and may be those of either face. An empty level within 1.2 eV of the vacuum is left out.", "r²SCAN+rVV10": {"clean_slab_over_the_whole_zone": {"highest_filled": -5.74, "lowest_empty": -1.34}, "free_adsorbate": {"highest_filled": -5.37}, "clean_slab_on_the_mesh": {"highest_filled": -5.81, "lowest_empty": -1.34}, "with_the_adsorbate_on_the_mesh": {"highest_filled": -5.34, "lowest_empty": -1.21, "shares_of_those_on_the_adsorbate": [0.5, 0.01]}}, "HSE06": {"clean_slab_over_the_whole_zone": {"highest_filled": -6.36}, "free_adsorbate": {"highest_filled": -6.06}, "clean_slab_on_the_mesh": {"highest_filled": -6.44}, "with_the_adsorbate_on_the_mesh": {"highest_filled": -5.9, "shares_of_those_on_the_adsorbate": [0.56]}}}, "runs_below": "They are those on the slab with its adsorbate, and any that ran out of memory. The references' had like inputs, and are left out with their warnings. The first steps were stopped after six on purpose, which the DFT code can call a failure.", "run_times": ["relaxations with a learned potential, and not DFT (123 atoms): 28 s on one shared H100.", "search for poses with the learned potential PET-MAD-S 1.6.0 and D3 (123 atoms): 1,731 s on 16 vCPUs (AMD EPYC).", "r²SCAN+rVV10 first steps from several poses in the DFT code, 3 runs (123 atoms): 362 to 939 s each on 8 vCPUs (AMD EPYC, Intel Xeon).", "r²SCAN+rVV10 relaxation, 4 runs (123 atoms): 237 to 473 s each on 8 vCPUs (AMD EPYC, Intel Xeon).", "run in the DFT code that needed more memory, 4 runs: 125 to 1,338 s each on 8 vCPUs (AMD EPYC, Intel Xeon).", "r²SCAN+rVV10 single point, 3 runs (123 atoms): 103 to 151 s each on 16 vCPUs (AMD EPYC).", "rev-vdW-DF2 and RPBE single points (123 atoms): 176 s on 8 vCPUs (Intel Xeon).", "HSE06 single point (123 atoms): 595 s on 8 vCPUs (Intel Xeon).", "ωB97M-V single point (123 atoms): 1,592 s on 16 vCPUs (Intel Xeon)."]}